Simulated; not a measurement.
{"material": "amorphous Y₀.₆Hf₀.₄O₁.₇ on GaN", "family": "amorphous insulators on GaN and silicon carbide", "design": {"channel": "GaN", "host": "Y", "guest": "Hf", "share": 0.4, "nitrogen": 0}, "what": "one periodic stack of amorphous Y₀.₆Hf₀.₄O₁.₇ and GaN(0001), with two interfaces", "formula": "Ga120Hf16Y24H18N120O77", "method": "Quenched from the melt with the learned potential PET-MAD, and partly relaxed in r²SCAN with the channel's inner planes held. The barriers use this stack's line-up, HSE06 edges for the channel, and dielectric-dependent PBE0 edges for the vibrating glass. The channel is two mirrored halves, whose backs are capped with hydrogen and face each other across a gap.", "check_against_measurements": {"summary": "Barriers for holes were compared with 18 photoemission values from three groups, mostly of simple oxides on GaN. A change of insulator within one group's values was 0.63 eV off, against 1.03 eV for predicting no change, but among the metal oxides alone it was hardly better than predicting no change. Barriers for electrons failed the same check (1.6 eV off, no better than no change), and oxynitrides, the interface's own dipole and the other properties are unchecked.", "properties": {"barrier for holes": {"bar": "missed, with an error in a change of 0.63 eV, where 0.5 was allowed and predicting no change gives 1.03", "least_change_taken_as_resolved": "0.65 eV"}}, "failed": {"barrier for electrons": "an error in a change of 1.63 eV, against a bar of 0.50 and 1.60 for predicting no change"}}, "known_limit": "Against 12 measured cases on GaN and SiC, ten of this method's conduction edges were within about 0.8 eV, as often high as low. MgO's was about 3 eV too low, and that of an oxide of Al and Ti 1.5 eV too high. So a change in the barrier for electrons between insulators was no better than predicting none.", "caveats": ["By our own rule, a cell is partly crystallised if its cations' strongest Bragg peak is over half a perfect crystal's. Glassy ones have 0.15 to 0.4 of it, and some lie between.", "The hybrid's gaps of these glasses can miss those of real films by about 2 eV either way. Silica's is 9.9 eV against a measured 8.9 (Afanas'ev and Stesmans, 2000), and MgO's barriers on GaN are 2.3 eV for holes and 0.1 for electrons, against a measured 1.2 and 2.8 (Supardan and colleagues, 2019)."], "quench_ps": 13.8, "partly_crystallised": false, "strongest_bragg_peak_of_the_cations": 0.246, "barriers_ev": {"electrons": 1.434, "holes": 1.408}, "r2scan_gap_at_one_k_point_ev": 1.94, "largest_force_left_ev_angstrom": 0.272, "structure_from_learned_potential": {"lattice_angstrom": [[9.567, 5.524, 0.0], [-9.567, 5.524, 0.0], [0.0, 0.0, 45.613]], "sites_fractional": [["Ga", 0.0016, 0.4989, 0.6158], ["Ga", 0.1622, 0.8305, 0.6173], ["Ga", 0.9971, 0.9994, 0.6145], ["Ga", 0.168, 0.3332, 0.6148], ["Ga", 0.3286, 0.6635, 0.6154], ["Ga", 0.3254, 0.16, 0.6144], ["Ga", 0.4976, 0.4982, 0.6135], ["Ga", 0.6542, 0.8263, 0.6135], ["Ga", 0.4959, 0.997, 0.6157], ["Ga", 0.6582, 0.3255, 0.6174], ["Ga", 0.8305, 0.6708, 0.6165], ["Ga", 0.8302, 0.1648, 0.6146], ["N", 0.1629, 0.6653, 0.6015], ["N", 0.3288, 0.9953, 0.6014], ["N", 0.1628, 0.1653, 0.6003], ["N", 0.3319, 0.4997, 0.6002], ["N", 0.4918, 0.8308, 0.6003], ["N", 0.4964, 0.3283, 0.6017], ["N", 0.6643, 0.6643, 0.6002], ["N", 0.8261, 0.9957, 0.6015], ["N", 0.6641, 0.1664, 0.6013], ["N", 0.8286, 0.4967, 0.6044], ["N", 0.9979, 0.8317, 0.6011], ["N", 0.9981, 0.3321, 0.6011], ["Ga", 0.1664, 0.667, 0.5587], ["Ga", 0.3325, 0.9987, 0.5586], ["Ga", 0.1663, 0.1666, 0.5579], ["Ga", 0.333, 0.5002, 0.558], ["Ga", 0.4986, 0.8332, 0.558], ["Ga", 0.4999, 0.3324, 0.5585], ["Ga", 0.6669, 0.6664, 0.5579], ["Ga", 0.8325, 0.9995, 0.5584], ["Ga", 0.6663, 0.167, 0.5585], ["Ga", 0.8325, 0.4995, 0.5595], ["Ga", 0.0002, 0.8329, 0.5586], ["Ga", 1.0, 0.3334, 0.5584], ["N", 0.0, 0.5, 0.5441], ["N", 0.1667, 0.8333, 0.5441], ["N", 0.0, 0.0, 0.5441], ["N", 0.1667, 0.3333, 0.5441], ["N", 0.3333, 0.6667, 0.5441], ["N", 0.3333, 0.1667, 0.5441], ["N", 0.5, 0.5, 0.5441], ["N", 0.6667, 0.8333, 0.5441], ["N", 0.5, 0.0, 0.5441], ["N", 0.6667, 0.3333, 0.5441], ["N", 0.8333, 0.6667, 0.5441], ["N", 0.8333, 0.1667, 0.5441], ["Ga", 0.0, 0.5, 0.5012], ["Ga", 0.1667, 0.8333, 0.5012], ["Ga", 0.0, 0.0, 0.5012], ["Ga", 0.1667, 0.3333, 0.5012], ["Ga", 0.3333, 0.6667, 0.5012], ["Ga", 0.3333, 0.1667, 0.5012], ["Ga", 0.5, 0.5, 0.5012], ["Ga", 0.6667, 0.8333, 0.5012], ["Ga", 0.5, 0.0, 0.5012], ["Ga", 0.6667, 0.3333, 0.5012], ["Ga", 0.8333, 0.6667, 0.5012], ["Ga", 0.8333, 0.1667, 0.5012], ["N", 0.1667, 0.6667, 0.4872], ["N", 0.3333, 1.0, 0.4872], ["N", 0.1667, 0.1667, 0.4872], ["N", 0.3333, 0.5, 0.4872], ["N", 0.5, 0.8333, 0.4872], ["N", 0.5, 0.3333, 0.4872], ["N", 0.6667, 0.6667, 0.4872], ["N", 0.8333, 1.0, 0.4872], ["N", 0.6667, 0.1667, 0.4872], ["N", 0.8333, 0.5, 0.4872], ["N", 0.0, 0.8333, 0.4872], ["N", 1.0, 0.3333, 0.4872], ["Ga", 0.1667, 0.6667, 0.4443], ["Ga", 0.3333, 1.0, 0.4443], ["Ga", 0.1667, 0.1667, 0.4443], ["Ga", 0.3333, 0.5, 0.4443], ["Ga", 0.5, 0.8333, 0.4443], ["Ga", 0.5, 0.3333, 0.4443], ["Ga", 0.6667, 0.6667, 0.4443], ["Ga", 0.8333, 1.0, 0.4443], ["Ga", 0.6667, 0.1667, 0.4443], ["Ga", 0.8333, 0.5, 0.4443], ["Ga", 0.0, 0.8333, 0.4443], ["Ga", 1.0, 0.3333, 0.4443], ["N", 0.0, 0.5, 0.4303], ["N", 0.1667, 0.8333, 0.4303], ["N", 0.0, 0.0, 0.4303], ["N", 0.1667, 0.3333, 0.4303], ["N", 0.3333, 0.6667, 0.4303], ["N", 0.3333, 0.1667, 0.4303], ["N", 0.5, 0.5, 0.4303], ["N", 0.6667, 0.8333, 0.4303], ["N", 0.5, 0.0, 0.4303], ["N", 0.6667, 0.3333, 0.4303], ["N", 0.8333, 0.6667, 0.4303], ["N", 0.8333, 0.1667, 0.4303], ["Ga", 0.0, 0.5, 0.3874], ["Ga", 0.1667, 0.8333, 0.3874], ["Ga", 0.0, 0.0, 0.3874], ["Ga", 0.1667, 0.3333, 0.3874], ["Ga", 0.3333, 0.6667, 0.3874], ["Ga", 0.3333, 0.1667, 0.3874], ["Ga", 0.5, 0.5, 0.3874], ["Ga", 0.6667, 0.8333, 0.3874], ["Ga", 0.5, 0.0, 0.3874], ["Ga", 0.6667, 0.3333, 0.3874], ["Ga", 0.8333, 0.6667, 0.3874], ["Ga", 0.8333, 0.1667, 0.3874], ["N", 0.1667, 0.6667, 0.3733], ["N", 0.3333, 1.0, 0.3733], ["N", 0.1667, 0.1667, 0.3733], ["N", 0.3333, 0.5, 0.3733], ["N", 0.5, 0.8333, 0.3733], ["N", 0.5, 0.3333, 0.3733], ["N", 0.6667, 0.6667, 0.3733], ["N", 0.8333, 1.0, 0.3733], ["N", 0.6667, 0.1667, 0.3733], ["N", 0.8333, 0.5, 0.3733], ["N", 0.0, 0.8333, 0.3733], ["N", 1.0, 0.3333, 0.3733], ["H", 0.3333, 1.0, 0.351], ["H", 0.1667, 0.1667, 0.351], ["H", 0.3333, 0.5, 0.351], ["H", 0.5, 0.8333, 0.351], ["H", 0.6667, 0.6667, 0.351], ["H", 0.6667, 0.1667, 0.351], ["H", 0.8333, 0.5, 0.351], ["H", 0.0, 0.8333, 0.351], ["H", 1.0, 0.3333, 0.351], ["Ga", 0.0035, 0.5, 0.9992], ["Ga", 0.1678, 0.8321, 0.0008], ["Ga", 0.0, 0.0099, 0.0003], ["Ga", 0.1765, 0.339, 0.0005], ["Ga", 0.3296, 0.6648, 0.0018], ["Ga", 0.3329, 0.1635, 0.0005], ["Ga", 0.5066, 0.5013, 0.0002], ["Ga", 0.6652, 0.8297, 0.0021], ["Ga", 0.5084, 0.0013, 0.999], ["Ga", 0.6711, 0.3379, 0.0016], ["Ga", 0.8439, 0.6737, 0.9994], ["Ga", 0.8364, 0.1715, 0.0033], ["N", 0.164, 0.666, 0.0154], ["N", 0.3389, 0.999, 0.0131], ["N", 0.17, 0.169, 0.0145], ["N", 0.3425, 0.5033, 0.0147], ["N", 0.4994, 0.832, 0.0143], ["N", 0.5001, 0.3327, 0.014], ["N", 0.672, 0.6659, 0.0141], ["N", 0.8309, 0.9997, 0.0149], ["N", 0.6677, 0.1698, 0.015], ["N", 0.8386, 0.5049, 0.014], ["N", 0.005, 0.8435, 0.0139], ["N", 0.0079, 0.3366, 0.0145], ["Ga", 0.1659, 0.6664, 0.0574], ["Ga", 0.3343, 0.9997, 0.0565], ["Ga", 0.167, 0.167, 0.0571], ["Ga", 0.3348, 0.5003, 0.0572], ["Ga", 0.4996, 0.8334, 0.057], ["Ga", 0.4998, 0.3333, 0.057], ["Ga", 0.6674, 0.666, 0.057], ["Ga", 0.8335, 0.9997, 0.0575], ["Ga", 0.666, 0.1665, 0.0574], ["Ga", 0.8347, 0.5011, 0.0567], ["Ga", 0.0006, 0.8346, 0.0567], ["Ga", 0.0019, 0.335, 0.0571], ["N", 0.0, 0.5, 0.071], ["N", 0.1667, 0.8333, 0.071], ["N", 0.0, 0.0, 0.071], ["N", 0.1667, 0.3333, 0.071], ["N", 0.3333, 0.6667, 0.071], ["N", 0.3333, 0.1667, 0.071], ["N", 0.5, 0.5, 0.071], ["N", 0.6667, 0.8333, 0.071], ["N", 0.5, 0.0, 0.071], ["N", 0.6667, 0.3333, 0.071], ["N", 0.8333, 0.6667, 0.071], ["N", 0.8333, 0.1667, 0.071], ["Ga", 0.0, 0.5, 0.1139], ["Ga", 0.1667, 0.8333, 0.1139], ["Ga", 0.0, 0.0, 0.1139], ["Ga", 0.1667, 0.3333, 0.1139], ["Ga", 0.3333, 0.6667, 0.1139], ["Ga", 0.3333, 0.1667, 0.1139], ["Ga", 0.5, 0.5, 0.1139], ["Ga", 0.6667, 0.8333, 0.1139], ["Ga", 0.5, 0.0, 0.1139], ["Ga", 0.6667, 0.3333, 0.1139], ["Ga", 0.8333, 0.6667, 0.1139], ["Ga", 0.8333, 0.1667, 0.1139], ["N", 0.1667, 0.6667, 0.1279], ["N", 0.3333, 1.0, 0.1279], ["N", 0.1667, 0.1667, 0.1279], ["N", 0.3333, 0.5, 0.1279], ["N", 0.5, 0.8333, 0.1279], ["N", 0.5, 0.3333, 0.1279], ["N", 0.6667, 0.6667, 0.1279], ["N", 0.8333, 1.0, 0.1279], ["N", 0.6667, 0.1667, 0.1279], ["N", 0.8333, 0.5, 0.1279], ["N", 0.0, 0.8333, 0.1279], ["N", 1.0, 0.3333, 0.1279], ["Ga", 0.1667, 0.6667, 0.1708], ["Ga", 0.3333, 1.0, 0.1708], ["Ga", 0.1667, 0.1667, 0.1708], ["Ga", 0.3333, 0.5, 0.1708], ["Ga", 0.5, 0.8333, 0.1708], ["Ga", 0.5, 0.3333, 0.1708], ["Ga", 0.6667, 0.6667, 0.1708], ["Ga", 0.8333, 1.0, 0.1708], ["Ga", 0.6667, 0.1667, 0.1708], ["Ga", 0.8333, 0.5, 0.1708], ["Ga", 0.0, 0.8333, 0.1708], ["Ga", 1.0, 0.3333, 0.1708], ["N", 0.0, 0.5, 0.1848], ["N", 0.1667, 0.8333, 0.1848], ["N", 0.0, 0.0, 0.1848], ["N", 0.1667, 0.3333, 0.1848], ["N", 0.3333, 0.6667, 0.1848], ["N", 0.3333, 0.1667, 0.1848], ["N", 0.5, 0.5, 0.1848], ["N", 0.6667, 0.8333, 0.1848], ["N", 0.5, 0.0, 0.1848], ["N", 0.6667, 0.3333, 0.1848], ["N", 0.8333, 0.6667, 0.1848], ["N", 0.8333, 0.1667, 0.1848], ["Ga", 0.0, 0.5, 0.2278], ["Ga", 0.1667, 0.8333, 0.2278], ["Ga", 0.0, 0.0, 0.2278], ["Ga", 0.1667, 0.3333, 0.2278], ["Ga", 0.3333, 0.6667, 0.2278], ["Ga", 0.3333, 0.1667, 0.2278], ["Ga", 0.5, 0.5, 0.2278], ["Ga", 0.6667, 0.8333, 0.2278], ["Ga", 0.5, 0.0, 0.2278], ["Ga", 0.6667, 0.3333, 0.2278], ["Ga", 0.8333, 0.6667, 0.2278], ["Ga", 0.8333, 0.1667, 0.2278], ["N", 0.1667, 0.6667, 0.2418], ["N", 0.3333, 1.0, 0.2418], ["N", 0.1667, 0.1667, 0.2418], ["N", 0.3333, 0.5, 0.2418], ["N", 0.5, 0.8333, 0.2418], ["N", 0.5, 0.3333, 0.2418], ["N", 0.6667, 0.6667, 0.2418], ["N", 0.8333, 1.0, 0.2418], ["N", 0.6667, 0.1667, 0.2418], ["N", 0.8333, 0.5, 0.2418], ["N", 0.0, 0.8333, 0.2418], ["N", 1.0, 0.3333, 0.2418], ["H", 0.3333, 1.0, 0.2642], ["H", 0.1667, 0.1667, 0.2642], ["H", 0.3333, 0.5, 0.2642], ["H", 0.5, 0.8333, 0.2642], ["H", 0.6667, 0.6667, 0.2642], ["H", 0.6667, 0.1667, 0.2642], ["H", 0.8333, 0.5, 0.2642], ["H", 0.0, 0.8333, 0.2642], ["H", 1.0, 0.3333, 0.2642], ["O", 0.5545, 0.664, 0.9038], ["O", 0.5512, 0.0012, 0.9593], ["O", 0.9905, 0.9923, 0.6544], ["Y", 0.2635, 0.0846, 0.8107], ["Hf", 0.624, 0.1422, 0.7899], ["Y", 0.4111, 0.7225, 0.8709], ["O", 0.0215, 0.6174, 0.7764], ["O", 0.2149, 0.8754, 0.8271], ["Y", 0.4476, 0.3127, 0.681], ["O", 0.0111, 0.5006, 0.6579], ["O", 0.1741, 0.9477, 0.7716], ["O", 0.0356, 0.8226, 0.8879], ["Hf", 0.3382, 0.0318, 0.742], ["Hf", 0.897, 0.6227, 0.8722], ["O", 0.9628, 0.5565, 0.8382], ["O", 0.2834, 0.9587, 0.914], ["O", 0.6428, 0.314, 0.6619], ["Y", 0.9924, 0.177, 0.8094], ["O", 0.607, 0.9672, 0.8128], ["O", 0.334, 0.1598, 0.9597], ["O", 0.3813, 0.7602, 0.9179], ["O", 0.2964, 0.638, 0.8247], ["O", 0.8612, 0.1038, 0.8494], ["O", 0.4871, 0.4887, 0.6539], ["Y", 0.3685, 0.5416, 0.9327], ["O", 0.4528, 0.1514, 0.7804], ["O", 0.214, 0.3492, 0.9607], ["Hf", 0.0771, 0.2338, 0.9296], ["Hf", 0.5395, 0.8978, 0.7345], ["Hf", 0.6631, 0.1313, 0.6831], ["O", 0.3221, 0.6521, 0.6558], ["O", 0.8239, 0.6778, 0.6571], ["O", 0.832, 0.7494, 0.8475], ["Y", 0.8199, 0.3326, 0.9317], ["O", 0.1822, 0.4111, 0.903], ["O", 0.8363, 0.1765, 0.9633], ["Y", 0.5435, 0.269, 0.8659], ["Y", 0.1972, 0.6937, 0.6887], ["Hf", 0.0141, 0.322, 0.6787], ["O", 0.1993, 0.8697, 0.7171], ["O", 0.6681, 0.3491, 0.9612], ["O", 0.9989, 0.0532, 0.9595], ["Y", 0.1494, 0.6596, 0.9322], ["Y", 0.8117, 0.5328, 0.8031], ["Hf", 0.7104, 0.6908, 0.9335], ["O", 0.652, 0.9929, 0.9031], ["O", 0.65, 0.1941, 0.8372], ["O", 0.3557, 0.4681, 0.7707], ["O", 0.1506, 0.8151, 0.9609], ["O", 0.5138, 0.0693, 0.717], ["O", 0.1259, 0.4714, 0.7131], ["O", 0.5301, 0.5045, 0.9569], ["O", 0.8356, 0.1808, 0.6557], ["Y", 0.8033, 0.8562, 0.679], ["Y", 0.1459, 0.9936, 0.6831], ["O", 0.7037, 0.0758, 0.7596], ["O", 0.4339, 0.3463, 0.9003], ["Y", 0.9458, 0.4257, 0.7449], ["O", 0.0356, 0.1954, 0.7071], ["O", 0.3681, 0.3122, 0.8247], ["O", 0.8285, 0.3126, 0.7047], ["O", 0.5924, 0.7855, 0.7615], ["Y", 0.8381, 0.5104, 0.6775], ["Y", 0.2517, 0.2748, 0.8672], ["O", 0.5708, 0.6074, 0.8162], ["Hf", 0.7647, 0.0039, 0.9377], ["Y", 0.216, 0.3459, 0.7332], ["Y", 0.0849, 0.4822, 0.8607], ["Hf", 0.4716, 0.6339, 0.6792], ["O", 0.6912, 0.4805, 0.8501], ["O", 0.3972, 0.8921, 0.7635], ["O", 0.6668, 0.8206, 0.9611], ["O", 0.4052, 0.5204, 0.8608], ["Y", 0.2305, 0.7507, 0.7937], ["Y", 0.7008, 0.8289, 0.8025], ["O", 0.3282, 0.1093, 0.8602], ["O", 0.6398, 0.8232, 0.8552], ["O", 0.9415, 0.4964, 0.8981], ["O", 0.899, 0.1926, 0.9122], ["Hf", 0.3585, 0.4875, 0.8141], ["O", 0.6449, 0.6918, 0.7062], ["O", 0.1581, 0.8259, 0.6577], ["O", 0.6164, 0.7887, 0.6531], ["O", 0.7397, 0.5888, 0.9004], ["O", 0.7726, 0.6515, 0.7698], ["O", 0.406, 0.7358, 0.71], ["O", 0.4483, 0.9442, 0.8707], ["O", 0.3086, 0.1497, 0.6547], ["Hf", 0.2399, 0.902, 0.87], ["O", 0.1134, 0.1154, 0.9025], ["O", 0.0909, 0.0831, 0.8371], ["O", 0.8627, 0.7095, 0.9595], ["O", 0.0248, 0.2761, 0.765], ["O", 0.7107, 0.9913, 0.7047], ["Hf", 0.4679, 0.9696, 0.9197], ["O", 0.9888, 0.4845, 0.959], ["Y", 0.8855, 0.0607, 0.74], ["Y", 0.9871, 0.7764, 0.7461], ["Hf", 0.4926, 0.3015, 0.9377], ["O", 0.579, 0.2078, 0.9113], ["O", 0.1931, 0.6938, 0.8787], ["Hf", 0.6205, 0.6188, 0.8624], ["O", 0.5233, 0.0149, 0.655], ["O", 0.1646, 0.3385, 0.6546], ["O", 0.8413, 0.8871, 0.9159], ["O", 0.7726, 0.3418, 0.7823], ["O", 0.2842, 0.6257, 0.9636], ["O", 0.3018, 0.1693, 0.7189], ["O", 0.9504, 0.9133, 0.7176], ["Hf", 0.6581, 0.0277, 0.8542], ["Y", 0.9263, 0.957, 0.8689], ["O", 0.4129, 0.4612, 0.7097], ["Y", 0.569, 0.5904, 0.7472], ["Y", 0.0805, 0.9329, 0.9337], ["O", 0.9545, 0.603, 0.7166], ["O", 0.8996, 0.9841, 0.7848], ["O", 0.1504, 0.3602, 0.8343]]}, "structure_after_r2scan": {"lattice_angstrom": [[9.567, 5.524, 0.0], [-9.567, 5.524, 0.0], [0.0, 0.0, 45.613]], "sites_fractional": [["Ga", 0.0029, 0.4986, 0.6156], ["Ga", 0.1652, 0.8302, 0.6162], ["Ga", 0.9995, 0.9985, 0.6145], ["Ga", 0.1686, 0.3324, 0.6145], ["Ga", 0.3319, 0.6621, 0.6146], ["Ga", 0.3273, 0.1603, 0.6142], ["Ga", 0.4989, 0.4958, 0.6132], ["Ga", 0.6572, 0.8254, 0.6136], ["Ga", 0.4982, 0.9964, 0.615], ["Ga", 0.6593, 0.3244, 0.617], ["Ga", 0.8332, 0.6699, 0.6157], ["Ga", 0.8329, 0.1644, 0.6139], ["N", 0.1656, 0.6641, 0.6013], ["N", 0.3316, 0.9959, 0.6011], ["N", 0.1642, 0.1648, 0.6002], ["N", 0.3337, 0.4978, 0.6], ["N", 0.4949, 0.8299, 0.6001], ["N", 0.4979, 0.3271, 0.6012], ["N", 0.6656, 0.6627, 0.6001], ["N", 0.8283, 0.9947, 0.6014], ["N", 0.6662, 0.1657, 0.601], ["N", 0.8302, 0.4957, 0.6039], ["N", 0.0006, 0.8316, 0.6007], ["N", 0.9996, 0.3322, 0.6008], ["Ga", 0.1667, 0.6668, 0.5585], ["Ga", 0.333, 0.999, 0.5585], ["Ga", 0.1664, 0.1667, 0.558], ["Ga", 0.3332, 0.4999, 0.5578], ["Ga", 0.4991, 0.8331, 0.5579], ["Ga", 0.5001, 0.3323, 0.5583], ["Ga", 0.667, 0.6663, 0.5579], ["Ga", 0.8328, 0.9993, 0.5584], ["Ga", 0.6665, 0.167, 0.5584], ["Ga", 0.8326, 0.4992, 0.5595], ["Ga", 0.0005, 0.8331, 0.5584], ["Ga", 0.0003, 0.3337, 0.5582], ["N", 0.0, 0.5, 0.5441], ["N", 0.1667, 0.8333, 0.5441], ["N", 0.0, 0.0, 0.5441], ["N", 0.1667, 0.3333, 0.5441], ["N", 0.3333, 0.6667, 0.5441], ["N", 0.3333, 0.1667, 0.5441], ["N", 0.5, 0.5, 0.5441], ["N", 0.6667, 0.8333, 0.5441], ["N", 0.5, 0.0, 0.5441], ["N", 0.6667, 0.3333, 0.5441], ["N", 0.8333, 0.6667, 0.5441], ["N", 0.8333, 0.1667, 0.5441], ["Ga", 0.0, 0.5, 0.5012], ["Ga", 0.1667, 0.8333, 0.5012], ["Ga", 0.0, 0.0, 0.5012], ["Ga", 0.1667, 0.3333, 0.5012], ["Ga", 0.3333, 0.6667, 0.5012], ["Ga", 0.3333, 0.1667, 0.5012], ["Ga", 0.5, 0.5, 0.5012], ["Ga", 0.6667, 0.8333, 0.5012], ["Ga", 0.5, 0.0, 0.5012], ["Ga", 0.6667, 0.3333, 0.5012], ["Ga", 0.8333, 0.6667, 0.5012], ["Ga", 0.8333, 0.1667, 0.5012], ["N", 0.1667, 0.6667, 0.4872], ["N", 0.3333, 1.0, 0.4872], ["N", 0.1667, 0.1667, 0.4872], ["N", 0.3333, 0.5, 0.4872], ["N", 0.5, 0.8333, 0.4872], ["N", 0.5, 0.3333, 0.4872], ["N", 0.6667, 0.6667, 0.4872], ["N", 0.8333, 1.0, 0.4872], ["N", 0.6667, 0.1667, 0.4872], ["N", 0.8333, 0.5, 0.4872], ["N", 0.0, 0.8333, 0.4872], ["N", 1.0, 0.3333, 0.4872], ["Ga", 0.1667, 0.6667, 0.4443], ["Ga", 0.3333, 1.0, 0.4443], ["Ga", 0.1667, 0.1667, 0.4443], ["Ga", 0.3333, 0.5, 0.4443], ["Ga", 0.5, 0.8333, 0.4443], ["Ga", 0.5, 0.3333, 0.4443], ["Ga", 0.6667, 0.6667, 0.4443], ["Ga", 0.8333, 1.0, 0.4443], ["Ga", 0.6667, 0.1667, 0.4443], ["Ga", 0.8333, 0.5, 0.4443], ["Ga", 0.0, 0.8333, 0.4443], ["Ga", 1.0, 0.3333, 0.4443], ["N", 0.0, 0.5, 0.4303], ["N", 0.1667, 0.8333, 0.4303], ["N", 0.0, 0.0, 0.4303], ["N", 0.1667, 0.3333, 0.4303], ["N", 0.3333, 0.6667, 0.4303], ["N", 0.3333, 0.1667, 0.4303], ["N", 0.5, 0.5, 0.4303], ["N", 0.6667, 0.8333, 0.4303], ["N", 0.5, 0.0, 0.4303], ["N", 0.6667, 0.3333, 0.4303], ["N", 0.8333, 0.6667, 0.4303], ["N", 0.8333, 0.1667, 0.4303], ["Ga", 0.0, 0.5, 0.3874], ["Ga", 0.1667, 0.8333, 0.3874], ["Ga", 0.0, 0.0, 0.3874], ["Ga", 0.1667, 0.3333, 0.3874], ["Ga", 0.3333, 0.6667, 0.3874], ["Ga", 0.3333, 0.1667, 0.3874], ["Ga", 0.5, 0.5, 0.3874], ["Ga", 0.6667, 0.8333, 0.3874], ["Ga", 0.5, 0.0, 0.3874], ["Ga", 0.6667, 0.3333, 0.3874], ["Ga", 0.8333, 0.6667, 0.3874], ["Ga", 0.8333, 0.1667, 0.3874], ["N", 0.1667, 0.6667, 0.3733], ["N", 0.3333, 1.0, 0.3733], ["N", 0.1667, 0.1667, 0.3733], ["N", 0.3333, 0.5, 0.3733], ["N", 0.5, 0.8333, 0.3733], ["N", 0.5, 0.3333, 0.3733], ["N", 0.6667, 0.6667, 0.3733], ["N", 0.8333, 1.0, 0.3733], ["N", 0.6667, 0.1667, 0.3733], ["N", 0.8333, 0.5, 0.3733], ["N", 0.0, 0.8333, 0.3733], ["N", 1.0, 0.3333, 0.3733], ["H", 0.3333, 1.0, 0.351], ["H", 0.1667, 0.1667, 0.351], ["H", 0.3333, 0.5, 0.351], ["H", 0.5, 0.8333, 0.351], ["H", 0.6667, 0.6667, 0.351], ["H", 0.6667, 0.1667, 0.351], ["H", 0.8333, 0.5, 0.351], ["H", 0.0, 0.8333, 0.351], ["H", 1.0, 0.3333, 0.351], ["Ga", 0.0037, 0.5018, 0.9997], ["Ga", 0.1665, 0.8341, 0.9995], ["Ga", 0.0017, 0.0136, 0.999], ["Ga", 0.177, 0.3419, 0.0005], ["Ga", 0.3306, 0.6694, 0.0029], ["Ga", 0.332, 0.1656, 0.0], ["Ga", 0.508, 0.502, 0.9996], ["Ga", 0.6663, 0.8327, 0.0003], ["Ga", 0.5027, 0.0031, 0.0003], ["Ga", 0.6711, 0.3383, 0.0018], ["Ga", 0.8409, 0.6716, 0.9997], ["Ga", 0.8321, 0.1704, 0.0028], ["N", 0.1634, 0.6694, 0.0154], ["N", 0.3337, 0.0007, 0.0137], ["N", 0.1699, 0.1716, 0.0141], ["N", 0.3437, 0.5062, 0.0146], ["N", 0.5025, 0.8358, 0.0142], ["N", 0.4995, 0.3333, 0.0137], ["N", 0.6709, 0.6684, 0.0137], ["N", 0.8321, 0.0009, 0.014], ["N", 0.6659, 0.1704, 0.0156], ["N", 0.8385, 0.5048, 0.0144], ["N", 0.0035, 0.8447, 0.0129], ["N", 0.0059, 0.3357, 0.014], ["Ga", 0.1654, 0.667, 0.0574], ["Ga", 0.3331, 0.9998, 0.0566], ["Ga", 0.1669, 0.167, 0.0569], ["Ga", 0.3352, 0.5006, 0.0572], ["Ga", 0.5007, 0.834, 0.057], ["Ga", 0.4995, 0.3333, 0.0568], ["Ga", 0.6672, 0.6666, 0.0567], ["Ga", 0.8335, 0.9996, 0.057], ["Ga", 0.6659, 0.1669, 0.0576], ["Ga", 0.8346, 0.5011, 0.057], ["Ga", 0.0007, 0.8353, 0.0562], ["Ga", 0.0014, 0.3344, 0.0569], ["N", 0.0, 0.5, 0.071], ["N", 0.1667, 0.8333, 0.071], ["N", 0.0, 0.0, 0.071], ["N", 0.1667, 0.3333, 0.071], ["N", 0.3333, 0.6667, 0.071], ["N", 0.3333, 0.1667, 0.071], ["N", 0.5, 0.5, 0.071], ["N", 0.6667, 0.8333, 0.071], ["N", 0.5, 0.0, 0.071], ["N", 0.6667, 0.3333, 0.071], ["N", 0.8333, 0.6667, 0.071], ["N", 0.8333, 0.1667, 0.071], ["Ga", 0.0, 0.5, 0.1139], ["Ga", 0.1667, 0.8333, 0.1139], ["Ga", 0.0, 0.0, 0.1139], ["Ga", 0.1667, 0.3333, 0.1139], ["Ga", 0.3333, 0.6667, 0.1139], ["Ga", 0.3333, 0.1667, 0.1139], ["Ga", 0.5, 0.5, 0.1139], ["Ga", 0.6667, 0.8333, 0.1139], ["Ga", 0.5, 0.0, 0.1139], ["Ga", 0.6667, 0.3333, 0.1139], ["Ga", 0.8333, 0.6667, 0.1139], ["Ga", 0.8333, 0.1667, 0.1139], ["N", 0.1667, 0.6667, 0.1279], ["N", 0.3333, 1.0, 0.1279], ["N", 0.1667, 0.1667, 0.1279], ["N", 0.3333, 0.5, 0.1279], ["N", 0.5, 0.8333, 0.1279], ["N", 0.5, 0.3333, 0.1279], ["N", 0.6667, 0.6667, 0.1279], ["N", 0.8333, 1.0, 0.1279], ["N", 0.6667, 0.1667, 0.1279], ["N", 0.8333, 0.5, 0.1279], ["N", 0.0, 0.8333, 0.1279], ["N", 1.0, 0.3333, 0.1279], ["Ga", 0.1667, 0.6667, 0.1708], ["Ga", 0.3333, 1.0, 0.1708], ["Ga", 0.1667, 0.1667, 0.1708], ["Ga", 0.3333, 0.5, 0.1708], ["Ga", 0.5, 0.8333, 0.1708], ["Ga", 0.5, 0.3333, 0.1708], ["Ga", 0.6667, 0.6667, 0.1708], ["Ga", 0.8333, 1.0, 0.1708], ["Ga", 0.6667, 0.1667, 0.1708], ["Ga", 0.8333, 0.5, 0.1708], ["Ga", 0.0, 0.8333, 0.1708], ["Ga", 1.0, 0.3333, 0.1708], ["N", 0.0, 0.5, 0.1848], ["N", 0.1667, 0.8333, 0.1848], ["N", 0.0, 0.0, 0.1848], ["N", 0.1667, 0.3333, 0.1848], ["N", 0.3333, 0.6667, 0.1848], ["N", 0.3333, 0.1667, 0.1848], ["N", 0.5, 0.5, 0.1848], ["N", 0.6667, 0.8333, 0.1848], ["N", 0.5, 0.0, 0.1848], ["N", 0.6667, 0.3333, 0.1848], ["N", 0.8333, 0.6667, 0.1848], ["N", 0.8333, 0.1667, 0.1848], ["Ga", 0.0, 0.5, 0.2278], ["Ga", 0.1667, 0.8333, 0.2278], ["Ga", 0.0, 0.0, 0.2278], ["Ga", 0.1667, 0.3333, 0.2278], ["Ga", 0.3333, 0.6667, 0.2278], ["Ga", 0.3333, 0.1667, 0.2278], ["Ga", 0.5, 0.5, 0.2278], ["Ga", 0.6667, 0.8333, 0.2278], ["Ga", 0.5, 0.0, 0.2278], ["Ga", 0.6667, 0.3333, 0.2278], ["Ga", 0.8333, 0.6667, 0.2278], ["Ga", 0.8333, 0.1667, 0.2278], ["N", 0.1667, 0.6667, 0.2418], ["N", 0.3333, 1.0, 0.2418], ["N", 0.1667, 0.1667, 0.2418], ["N", 0.3333, 0.5, 0.2418], ["N", 0.5, 0.8333, 0.2418], ["N", 0.5, 0.3333, 0.2418], ["N", 0.6667, 0.6667, 0.2418], ["N", 0.8333, 1.0, 0.2418], ["N", 0.6667, 0.1667, 0.2418], ["N", 0.8333, 0.5, 0.2418], ["N", 0.0, 0.8333, 0.2418], ["N", 1.0, 0.3333, 0.2418], ["H", 0.3333, 1.0, 0.2642], ["H", 0.1667, 0.1667, 0.2642], ["H", 0.3333, 0.5, 0.2642], ["H", 0.5, 0.8333, 0.2642], ["H", 0.6667, 0.6667, 0.2642], ["H", 0.6667, 0.1667, 0.2642], ["H", 0.8333, 0.5, 0.2642], ["H", 0.0, 0.8333, 0.2642], ["H", 1.0, 0.3333, 0.2642], ["O", 0.559, 0.6553, 0.9022], ["O", 0.5078, 0.0023, 0.9607], ["O", 0.9962, 0.9906, 0.6542], ["Y", 0.2644, 0.0758, 0.8065], ["Hf", 0.6374, 0.1447, 0.79], ["Y", 0.4167, 0.7122, 0.8715], ["O", 0.0207, 0.6125, 0.776], ["O", 0.2216, 0.8724, 0.8263], ["Y", 0.4478, 0.3059, 0.6824], ["O", 0.0127, 0.5025, 0.6577], ["O", 0.1816, 0.9258, 0.7706], ["O", 0.0645, 0.8463, 0.8868], ["Hf", 0.3429, 0.0126, 0.7404], ["Hf", 0.9311, 0.6464, 0.873], ["O", 0.9674, 0.5572, 0.839], ["O", 0.3206, 0.9954, 0.9103], ["O", 0.6434, 0.3107, 0.6605], ["Y", 0.0308, 0.1884, 0.8093], ["O", 0.6287, 0.9646, 0.81], ["O", 0.3266, 0.1632, 0.9584], ["O", 0.393, 0.7664, 0.9169], ["O", 0.2914, 0.6327, 0.8273], ["O", 0.8758, 0.0913, 0.8468], ["O", 0.4876, 0.4799, 0.6535], ["Y", 0.391, 0.5698, 0.9363], ["O", 0.458, 0.1324, 0.7792], ["O", 0.2257, 0.366, 0.9612], ["Hf", 0.1124, 0.2672, 0.9267], ["Hf", 0.5533, 0.8977, 0.7337], ["Hf", 0.6685, 0.1256, 0.6822], ["O", 0.3325, 0.6481, 0.6548], ["O", 0.8323, 0.6788, 0.656], ["O", 0.8473, 0.7453, 0.8446], ["Y", 0.8283, 0.3366, 0.9332], ["O", 0.212, 0.4509, 0.9042], ["O", 0.8066, 0.1599, 0.9632], ["Y", 0.5758, 0.2666, 0.8674], ["Y", 0.2133, 0.6954, 0.6864], ["Hf", 0.0138, 0.3234, 0.679], ["O", 0.1965, 0.8524, 0.7159], ["O", 0.671, 0.3492, 0.9616], ["O", 0.0094, 0.0686, 0.9576], ["Y", 0.1563, 0.6639, 0.9322], ["Y", 0.8186, 0.5414, 0.8044], ["Hf", 0.7242, 0.6932, 0.9315], ["O", 0.6774, 0.0006, 0.9034], ["O", 0.6748, 0.1915, 0.8366], ["O", 0.3644, 0.5365, 0.7688], ["O", 0.1525, 0.8246, 0.959], ["O", 0.5177, 0.0551, 0.7153], ["O", 0.1198, 0.4855, 0.7125], ["O", 0.5354, 0.5027, 0.9563], ["O", 0.8414, 0.1799, 0.6548], ["Y", 0.8116, 0.8538, 0.6795], ["Y", 0.1528, 0.9885, 0.6828], ["O", 0.7179, 0.0951, 0.7571], ["O", 0.4535, 0.3391, 0.8985], ["Y", 0.9255, 0.4183, 0.7454], ["O", 0.0488, 0.2129, 0.7092], ["O", 0.2933, 0.2918, 0.8067], ["O", 0.8279, 0.3086, 0.7029], ["O", 0.6471, 0.8158, 0.7576], ["Y", 0.8338, 0.5071, 0.6775], ["Y", 0.2743, 0.272, 0.8633], ["O", 0.5727, 0.6044, 0.8123], ["Hf", 0.8035, 0.0145, 0.9363], ["Y", 0.217, 0.3837, 0.7355], ["Y", 0.0921, 0.4879, 0.8619], ["Hf", 0.4818, 0.6285, 0.6787], ["O", 0.6809, 0.467, 0.8465], ["O", 0.4007, 0.8718, 0.7614], ["O", 0.6757, 0.8279, 0.9585], ["O", 0.4192, 0.5062, 0.8567], ["Y", 0.2312, 0.7432, 0.7924], ["Y", 0.7338, 0.8286, 0.8011], ["O", 0.367, 0.131, 0.8524], ["O", 0.6468, 0.8131, 0.8538], ["O", 0.9537, 0.5073, 0.8994], ["O", 0.9263, 0.2143, 0.9139], ["Hf", 0.3592, 0.498, 0.8117], ["O", 0.655, 0.6751, 0.7049], ["O", 0.1675, 0.8254, 0.6564], ["O", 0.6245, 0.7851, 0.6531], ["O", 0.759, 0.6009, 0.8968], ["O", 0.7846, 0.6718, 0.7729], ["O", 0.4228, 0.7329, 0.7093], ["O", 0.4661, 0.9399, 0.8686], ["O", 0.3118, 0.1504, 0.6543], ["Hf", 0.2677, 0.9159, 0.8677], ["O", 0.1373, 0.1393, 0.9002], ["O", 0.1091, 0.0738, 0.8386], ["O", 0.8479, 0.6824, 0.9599], ["O", 0.0301, 0.2904, 0.7666], ["O", 0.7228, 0.99, 0.7033], ["Hf", 0.4907, 0.977, 0.9194], ["O", 0.9995, 0.488, 0.9596], ["Y", 0.897, 0.0651, 0.7405], ["Y", 0.9861, 0.7732, 0.746], ["Hf", 0.4984, 0.2985, 0.9375], ["O", 0.6039, 0.213, 0.9125], ["O", 0.1992, 0.7074, 0.8786], ["Hf", 0.6308, 0.6128, 0.8605], ["O", 0.5281, 0.0092, 0.6541], ["O", 0.1609, 0.3387, 0.654], ["O", 0.8655, 0.8872, 0.915], ["O", 0.7613, 0.3497, 0.7814], ["O", 0.2937, 0.647, 0.9643], ["O", 0.3128, 0.1485, 0.717], ["O", 0.9619, 0.9185, 0.717], ["Hf", 0.6732, 0.0167, 0.8516], ["Y", 0.9422, 0.9551, 0.8679], ["O", 0.4126, 0.455, 0.711], ["Y", 0.5794, 0.6012, 0.7476], ["Y", 0.1276, 0.9724, 0.932], ["O", 0.905, 0.5815, 0.7201], ["O", 0.9334, 0.995, 0.7837], ["O", 0.1515, 0.3593, 0.8396]]}, "definitions": "The barrier for holes is the channel's valence edge less the insulator's, and that for electrons is the insulator's conduction edge less the channel's. By our own rule, the glass's valence edge passes over one filled level for every 20 anions, which in oxides usually puts it 0.2 to 0.7 eV under the highest, and with nitrogen can put it further. Its conduction edge passes over up to as many empty levels that are spread over fewer than ten atoms.", "run_times": ["r²SCAN and HSE06 on the channel's crystal (4 atoms): 11 s on 16 vCPUs (Intel Xeon).", "melt, quench and vibrations of the glass with PET-MAD, 6 runs (100 atoms): 817 to 2,435 s each on 4 vCPUs (AMD EPYC, Intel Xeon).", "r²SCAN relaxation of the glass in the DFT code, 6 runs (100 atoms): 162 to 617 s each on 16 vCPUs (AMD EPYC, Intel Xeon).", "levels of the glass in the DFT code, once with HSE06 and twice with dielectric-dependent PBE0, 6 runs (100 atoms): 438 to 1,400 s each on 16 vCPUs (AMD EPYC, Intel Xeon).", "melt and quench of the insulator on the channel with PET-MAD, 10 runs (285 atoms): 632 to 1,278 s each on 16 vCPUs (AMD EPYC, Intel Xeon).", "r²SCAN relaxation of the stack in the DFT code, 10 runs (375 atoms): 491 to 1,582 s each on 16 vCPUs (AMD EPYC, Intel Xeon)."]}